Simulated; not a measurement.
{"formula": "C34H26", "space_group": "P-1", "property": "relaxed structure and formation energy", "method": {"name": "r²SCAN+rVV10", "program": "dft", "known_error": "On molecular and organic crystals with hydrogen in our tests, none with a Hubbard U, it put 14 formation energies 0.1 eV per atom below their measured enthalpies, and made volumes 5% too small, on average. Its competing phases and elements may have used any of our builds. Put on one zero, their energies agreed within 0.13 meV per atom in nine of ten, but about one magnetic run in fifty ended in another state."}, "notes": ["The hull is built from a list of measured and predicted phases of these elements, in the same method. Most of those were relaxed by a learned potential and then loosely by DFT, which in a few left the potential's cell as it was.", "The formation energy leaves out zero-point energy, which matters with so much hydrogen.", "The cohesive energy is relative to free atoms, and not to free molecules.", "An organic compound can lie far above the hull and still keep, since its bonds change only over high barriers.", "The groups are judged by their atoms' distances, and leave out bonds to metals.", "A label such as C1 counts that element's sites, in the structure's order.", "The formation energy is relative to graphite and H₂ molecules.", "Our list of phases has no other structure of this formula, so none was compared.", "In a crystal of molecules, the gap in r²SCAN+rVV10 was typically 35 to 45% narrower than by G₀W₀ in our tests."], "structure": {"cell": {"a": 7.154, "b": 9.165, "c": 10.127, "alpha": 70.12, "beta": 74.14, "gamma": 74.15}, "sites": [["C", "2i", 0.0117, 0.5107, 0.3244], ["C", "2i", 0.0513, 0.2179, 0.2821], ["C", "2i", 0.0371, 0.1423, 0.9938], ["C", "2i", 0.1148, 0.6631, 0.7504], ["C", "2i", 0.1328, 0.5178, 0.7257], ["C", "2i", 0.138, 0.9032, 0.9193], ["C", "2i", 0.176, 0.3923, 0.3557], ["C", "2i", 0.1937, 0.2458, 0.3353], ["C", "2i", 0.1745, 0.0496, 0.913], ["C", "2i", 0.2796, 0.684, 0.7965], ["C", "2i", 0.2928, 0.7911, 0.8557], ["C", "2i", 0.3516, 0.109, 0.8186], ["C", "2i", 0.319, 0.7682, 0.3628], ["C", "2i", 0.4022, 0.1123, 0.6742], ["C", "2i", 0.3682, 0.7705, 0.2194], ["C", "2i", 0.468, 0.1694, 0.87], ["C", "2i", 0.435, 0.8264, 0.4158], ["H", "2i", -0.0073, 0.6245, 0.3422], ["H", "2i", 0.0674, 0.1023, 0.2689], ["H", "2i", 0.0615, 0.2578, 0.9835], ["H", "2i", 0.2637, 0.427, 0.7454], ["H", "2i", 0.1917, 0.7213, 0.4338], ["H", "2i", 0.3191, 0.1515, 0.3618], ["H", "2i", 0.2865, 0.4124, 0.3991], ["H", "2i", 0.3104, 0.0691, 0.6321], ["H", "2i", 0.2792, 0.7256, 0.1768], ["H", "2i", 0.4168, 0.6007, 0.7742], ["H", "2i", 0.4288, 0.1677, 0.9817], ["H", "2i", 0.3983, 0.8235, 0.5278], ["H", "2i", 0.4419, 0.7899, 0.8635]], "relaxed_in": "r²SCAN+rVV10", "before_relaxation": {"source": "a measured one from the Crystallography Open Database", "space_group": "P-1", "cell": {"a": 7.51, "b": 9.141, "c": 10.218, "alpha": 72.74, "beta": 72.98, "gamma": 74.68}, "sites": [["C", "2i", 0.0185, 0.4943, 0.3213], ["C", "2i", 0.0219, 0.2063, 0.286], ["C", "2i", 0.0246, 0.1465, 0.9897], ["C", "2i", 0.1242, 0.672, 0.7453], ["C", "2i", 0.1248, 0.528, 0.7245], ["C", "2i", 0.1429, 0.901, 0.9233], ["C", "2i", 0.1621, 0.3734, 0.3508], ["C", "2i", 0.1646, 0.2296, 0.3334], ["C", "2i", 0.1663, 0.0511, 0.9139], ["C", "2i", 0.2861, 0.6878, 0.7899], ["C", "2i", 0.2972, 0.7885, 0.8566], ["C", "2i", 0.3385, 0.112, 0.8206], ["C", "2i", 0.3466, 0.7648, 0.3545], ["C", "2i", 0.3895, 0.1165, 0.6786], ["C", "2i", 0.3952, 0.7684, 0.2144], ["C", "2i", 0.4476, 0.1711, 0.8732], ["C", "2i", 0.4549, 0.8217, 0.4082], ["H", "2i", 0.007, 0.6, 0.34], ["H", "2i", 0.029, 0.106, 0.274], ["H", "2i", 0.04, 0.255, 0.9783], ["H", "2i", 0.234, 0.442, 0.742], ["H", "2i", 0.235, 0.728, 0.414], ["H", "2i", 0.261, 0.15, 0.349], ["H", "2i", 0.261, 0.397, 0.384], ["H", "2i", 0.31, 0.075, 0.641], ["H", "2i", 0.318, 0.734, 0.169], ["H", "2i", 0.404, 0.613, 0.7619], ["H", "2i", 0.411, 0.172, 0.973], ["H", "2i", 0.417, 0.826, 0.507], ["H", "2i", 0.423, 0.789, 0.8699]]}}, "values": {"formation_energy_eV_per_atom": 0.032, "energy_above_hull_meV_per_atom": 171, "cohesive_energy_eV_per_atom": 5.35, "band_gap_eV": 2.39, "gap_is_direct": false, "least_direct_gap_eV": 2.5, "density_g_per_cm3": 1.23, "volume_Å3_per_atom": 9.81, "magnetic_order": "none", "covalent_groups_of_non_metals_per_formula_unit": {"C34H26": 1}, "dimensions_of_bonding": 0, "is_polar": false, "nearest_neighbours_Å": {"C–H": 1.08, "C–C": 1.35}, "neighbours": {"C1, C2, C3, C5, C7, C8, C10, C11, C13, C14, C15, C16 and C17": "1 H at 1.08 to 1.09 Å and 2 C at 1.35 to 1.46 Å (C–C–C 119 to 131°)", "C4, C6, C9 and C12": "3 C at 1.39 to 1.48 Å", "H1, H2, H3, H4, H5, H6, H7, H8, H9, H10, H11, H12 and H13": "1 C at 1.08 to 1.09 Å"}, "lowest_mixture_of_other_formulas": [{"formula": "CH4", "space_group": "I-43m", "share_of_atoms": 0.542, "formation_energy_eV_per_atom": -0.258, "structure_is_from": "the Materials Project"}, {"formula": "C", "share_of_atoms": 0.458}], "energy_above_that_mixture_meV_per_atom": 171}, "measured": ["Measured at an unlisted temperature: a = 7.510 Å, b = 9.141 Å, c = 10.218 Å, α = 72.74°, β = 72.98° and γ = 74.68° (Xie et al., Crystal Growth & Design, 2005; COD 4505234). The relaxed volume is 6.3% smaller. In the measured cell, the relaxed fractional coordinates put the farthest atom 0.49 Å from its measured place.", "Measured: volume 10.18 Å³/atom (293 K, diffraction)."], "notes_on_the_results": {"notes": ["DFT reaches this structure both by itself and after a learned potential has taken the relaxation's first steps. No distortion of lower symmetry was looked for, except any that an order of spins or orbitals brings, so the crystal may be unstable against one.", "Its volume ends 6% smaller than in the measured structure from which it began. The calculation leaves out thermal and zero-point expansion.", "The strongest bonds, judged by their lengths, form separate C₃₄H₂₆ groups, and the shortest contact between those is H–H at 2.21 Å. Between atoms other than H it is C–C at 3.33 Å.", "No moments survive from a start with parallel spins.", "The band gap is indirect, from the zone-boundary point k = (0, 0.5, 0) to Γ. The least direct gap lies at the zone-boundary point k = (0.5, 0, 0.5). Here k is in the reciprocal axes of the conventional cell."]}, "run_times": {"relaxation_and_ground_state": ["The learned potential PET-MAD, first guess at the structure, which DFT may not use (60 atoms): 31 s on 4 vCPUs (Intel Xeon).", "r²SCAN+rVV10 single point, 2 runs (60 atoms, 18 k-points, spin-polarised): 12 to 15 s each on 16 vCPUs (AMD EPYC).", "r²SCAN+rVV10 relaxation, 4 runs (60 atoms): from 8 s (18 k-points, 2 steps) to 34 s (18 k-points, 12 steps) on 16 vCPUs (AMD EPYC), summing to 76 s.", "r²SCAN+rVV10 single point with band energies, 2 runs (60 atoms, 18 k-points): 19 s (bands at 59 k-points) and 21 s (bands at 93 k-points) on 16 vCPUs (AMD EPYC).", "Together these used 40 vCPU-minutes."]}}